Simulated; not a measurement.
{"formula": "BaSrZn2F8", "space_group": "I-4", "property": "band gap under pressure", "method": {"name": "r²SCAN, from cells of slightly less and more volume with the shape and atoms relaxed, at 0 K", "program": "dft", "known_error": "In our tests of r²SCAN on nine mostly stiff crystals without moments, the gap's dE/d ln V was on average 1.0 eV from the measured one and its dE/dP 7 meV per GPa, though a soft crystal's error per GPa can be many times that."}, "notes": ["The remaining notes are on the crystal's structure and ground state.", "The gap of a halide in r²SCAN is typically 25 to 35% too narrow, by our tests."], "structure": {"cell": {"a": 5.549, "c": 12.07}, "sites": [["Ba", "2a", 0, 0, 0], ["Sr", "2c", 0, 0.5, 0.25], ["Zn", "2b", 0, 0, 0.5], ["Zn", "2d", 0, 0.5, 0.75], ["F", "8g", 0.1422, 0.2528, 0.4136], ["F", "8g", 0.1651, 0.751, 0.828]], "relaxed_in": "r²SCAN", "starting_structure": "a calculated one from the Alexandria database"}, "values": {"gap_slope_with_pressure_meV_per_GPa": 47.8, "gap_slope_with_log_volume_eV": -2.93, "least_direct_gap_slope_with_log_volume_eV": -2.93, "hydrostatic_bulk_modulus_GPa": 61.2}, "ground_state": {"method": "r²SCAN", "program": "dft", "energy_above_hull_meV_per_atom": 45, "band_gap_eV": 5.74, "magnetic_order": "none"}, "notes_on_the_results": {"notes": ["With 2% less and more volume (steps of 0.02 in ln V), and the shape and atoms relaxed, the pressure changes by +1.26 and −1.19 GPa, which is a bulk modulus of 61.2 GPa. Each 1% of volume changes a by 0.30% and c by 0.41%.", "The r²SCAN gap changes by +61 meV when squeezed and by −56 meV when stretched, so dE/d ln V is −2.93 eV and dE/dP is 47.8 meV per GPa.", "The gap stays direct, so the least direct gap has nearly the same slope."]}, "run_times": {"this_property": ["r²SCAN relaxation in a fixed cell, 5 runs (12 atoms, 200 k-points): from 7 s (1 step) to 14 s (4 steps) on 16 vCPUs, summing to 50 s.", "r²SCAN single point with band energies, 3 runs (12 atoms, 4×4×4 k-mesh, bands at 24 k-points): 14 to 16 s each on 4 vCPUs (AMD EPYC), summing to 45 s.", "Together these used 16 vCPU-minutes."]}}